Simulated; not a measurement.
{"formula": "CaZnHf2N4", "space_group": "Cmcm", "property": "band gap under pressure", "method": {"name": "r²SCAN, from cells of slightly less and more volume with the shape and atoms relaxed, at 0 K", "program": "dft", "known_error": "In our tests of r²SCAN on nine mostly stiff crystals without moments, the gap's dE/d ln V was on average 1.0 eV from the measured one and its dE/dP 7 meV per GPa, though a soft crystal's error per GPa can be many times that."}, "notes": ["The slopes leave out spin–orbit coupling, which can change them."], "structure": {"cell": {"a": 3.261, "b": 10.864, "c": 11.288}, "sites": [["Ca", "4c", 0, 0.1016, 0.25], ["Zn", "4c", 0, 0.8375, 0.25], ["Hf", "8f", 0, 0.3669, 0.0507], ["N", "4a", 0, 0, 0], ["N", "4c", 0, 0.4402, 0.25], ["N", "8f", 0, 0.2608, 0.6049]], "relaxed_in": "r²SCAN", "starting_structure": "a calculated one from the Alexandria database"}, "values": {"gap_slope_with_pressure_meV_per_GPa": -17.4, "gap_slope_with_log_volume_eV": 2.97, "least_direct_gap_slope_with_log_volume_eV": 2.78, "hydrostatic_bulk_modulus_GPa": 171}, "ground_state": {"method": "r²SCAN", "program": "dft", "energy_above_hull_meV_per_atom": 57, "band_gap_eV": 0.99, "band_gap_with_spin_orbit_eV": 0.99, "magnetic_order": "none"}, "notes_on_the_results": {"notes": ["With 2% less and more volume (steps of 0.02 in ln V), and the shape and atoms relaxed, the pressure changes by +3.58 and −3.25 GPa, which is a bulk modulus of 171 GPa. Each 1% of volume changes a by 0.28%, b by 0.34% and c by 0.38%.", "The r²SCAN gap changes by −58 meV when squeezed and by +61 meV when stretched, so dE/d ln V is 2.97 eV and dE/dP is −17.4 meV per GPa.", "The least direct gap changes by −55 meV when squeezed and by +56 meV when stretched, so its dE/d ln V is 2.78 eV and its dE/dP is −16.3 meV per GPa.", "The remaining notes are on the crystal's structure and ground state.", "At its size, the gap in r²SCAN is typically 20 to 40% too narrow, by our tests, and can be under half the real one."]}, "run_times": {"this_property": ["r²SCAN relaxation in a fixed cell, 6 runs (16 atoms, 192 k-points): from 11 s (2 steps) to 24 s (5 steps) on 16 vCPUs (AMD EPYC), summing to 1.8 min.", "r²SCAN single point with band energies, 3 runs (16 atoms, bands at 29 k-points): from 11 s (48 k-points) to 15 s (180 k-points) on 4 vCPUs (AMD EPYC), summing to 40 s.", "Together these used 31 vCPU-minutes."]}}